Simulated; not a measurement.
{"formula": "FrPbI2Br", "space_group": "P4/mmm", "property": "band gap", "method": {"name": "HSE06, without phonons or spin–orbit coupling, but for the values that name the coupling", "program": "dft", "known_error": "In our tests on 56 compounds of Tl, Pb or Bi, HSE06 without spin–orbit coupling missed the measured gap by 0.5 eV on average, and was usually too wide."}, "notes": ["The change that spin–orbit coupling makes to the gap is from HSE06 made self-consistent with it.", "If this is a halide perovskite, its gap with the coupling is far too narrow: in our tests by 0.5 eV with germanium, and in static cubic cells by 1.1 to 2.1 with tin and 1.5 with lead.", "The remaining notes are on the crystal's structure and ground state.", "Nearly all the compounds of Fr from which the hull is built are copies of like elements' compounds, so a missing competing phase is likelier than usual."], "structure": {"cell": {"a": 6.292, "c": 5.876}, "sites": [["Fr", "1a", 0, 0, 0], ["Pb", "1d", 0.5, 0.5, 0.5], ["I", "2e", 0, 0.5, 0.5], ["Br", "1c", 0.5, 0.5, 0]], "relaxed_in": "r²SCAN+rVV10", "starting_structure": "a guess, made by putting other elements into another crystal's structure, with its cell estimated from like compounds, by learned potentials and a fit to DFT's volumes"}, "values": {"band_gap_eV": 1.82, "gap_type": "direct", "valence_top_at": "A", "conduction_bottom_at": "A", "least_direct_gap_eV": 1.82, "band_gap_with_spin_orbit_eV": 0.55, "least_direct_gap_with_spin_orbit_eV": 0.55}, "ground_state": {"method": "r²SCAN+rVV10", "program": "dft", "energy_above_hull_meV_per_atom": 37, "band_gap_eV": 1.62, "band_gap_with_spin_orbit_eV": 0.41, "magnetic_order": "none"}, "run_times": {"this_property": ["HSE06 single point with band energies, 2 runs (5 atoms): 9 s (3×3×3 k-mesh, bands at 1 k-point) and 17 s (36 k-points, bands at 3 k-points) on 16 vCPUs (Intel Xeon).", "HSE06+SOC single point with band energies (5 atoms, 3×3×3 k-mesh, bands at 1 k-point): 3.3 min on 32 vCPUs (Intel Xeon).", "Together these used 1.9 vCPU-hours."]}}